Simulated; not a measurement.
{"formula": "Hg3Se2Cl2", "space_group": "I2_13", "property": "relaxed structure and formation energy", "method": {"name": "r²SCAN+rVV10", "program": "dft", "known_error": "On compounds with a large volume per atom in our tests, it missed measured formation enthalpies by 0.06 eV per atom and volumes by 1.7% on average. Its competing phases and elements may have used any of our builds. Put on one zero, their energies agreed within 0.13 meV per atom in nine of ten, but about one magnetic run in fifty ended in another state."}, "notes": ["A learned potential took the relaxation's first steps, and DFT finished it. No distortion of lower symmetry was looked for, except any that an order of spins or orbitals brings, so the crystal may be unstable against one.", "The values with spin–orbit coupling rest on a further run, with no atom moved. All the others leave it out.", "The hull is built from a list of measured and predicted phases of these elements, in the same method. Most of those were relaxed by a learned potential and then loosely by DFT, which in a few left the potential's cell as it was.", "The gap in r²SCAN+rVV10 is typically 20 to 30% too narrow, by our tests."], "structure": {"cell": {"a": 9.058}, "sites": [["Hg", "12b", 0.3084, 0, 0.25], ["Se", "8a", 0.2768, 0.2768, 0.2768], ["Cl", "8a", 0.0189, 0.0189, 0.0189]], "relaxed_in": "r²SCAN+rVV10", "before_relaxation": {"source": "a measured one from the Crystallography Open Database", "space_group": "I2_13", "cell": {"a": 9.06}, "sites": [["Hg", "12b", 0.305, 0, 0.25], ["Se", "8a", 0.274, 0.274, 0.274], ["Cl", "8a", 0.014, 0.014, 0.014]]}}, "values": {"formation_energy_eV_per_atom": -0.588, "energy_above_hull_meV_per_atom": 0, "cohesive_energy_eV_per_atom": 2.05, "band_gap_eV": 2.22, "gap_is_direct": false, "least_direct_gap_eV": 2.29, "density_g_per_cm3": 7.42, "volume_Å3_per_atom": 26.54, "magnetic_order": "none", "formation_energy_with_spin_orbit_eV_per_atom": -0.586, "band_gap_with_spin_orbit_eV": 2.2, "least_direct_gap_with_spin_orbit_eV": 2.28, "dimensions_of_bonding": 3, "is_polar": false, "nearest_neighbours_Å": {"Hg–Se": 2.54, "Hg–Cl": 2.9}, "neighbours": {"Hg": "2 Se at 2.54 Å (167° apart) and 4 Cl (2 at 2.90 and 2 at 3.36 Å)", "Se": "3 Hg at 2.54 Å", "Cl": "6 Hg (3 at 2.90 and 3 at 3.36 Å)"}, "shortest_distances_of_other_pairs_Å": {"Hg–Hg": 3.63}, "lowest_mixture_of_other_formulas": [{"formula": "Hg2SeCl2", "space_group": "P2_1/c", "share_of_atoms": 0.714, "formation_energy_eV_per_atom": -0.637, "structure_is_from": "Alexandria"}, {"formula": "HgSe", "space_group": "P3_221", "share_of_atoms": 0.286, "formation_energy_eV_per_atom": -0.254, "structure_is_from": "the Materials Project"}], "energy_above_that_mixture_meV_per_atom": -61}, "measured": ["Measured at an unlisted temperature: a = 9.060 Å (Naturwissenschaften 49, 464, 1962; COD 1538505). The relaxed volume is 0.1% smaller. In the measured cell, the relaxed fractional coordinates put every atom within 0.08 Å of its measured place.", "Measured: band gap 3.2 eV.", "Measured: band gap 3.2 eV (diffuse reflectance).", "Measured: density 7.65 g/cm³ (cubic, X-ray density).", "Measured: volume 26.56 Å³/atom (diffraction)."], "notes_on_the_results": {"notes": ["Through its 2 Se and 4 Cl, Hg shares faces with 4 Hg, edges with 2 Hg, and corners with 8 Hg (Hg–Cl–Hg 116 to 136°).", "The formation energy is relative to solid Hg, trigonal Se and Cl₂ molecules.", "The HgSe in the mixture lies 24 meV per atom below its usual form, which is in space group F-43m (COD 9000047).", "Another structure of this formula, one built by analogy with a form of Hg₃Se₂Br₂, in space group C2/m, lies 8 meV per atom above the crystal.", "The relaxed crystal is itself among the listed phases, one from the Materials Project, and the Materials Project or the COD lists a sample in its space group.", "No moments survive from a start with parallel spins.", "The band gap is indirect, from N to Γ. The least direct gap lies at Γ."]}, "run_times": {"relaxation_and_ground_state": ["r²SCAN+rVV10 single point, 2 runs (14 atoms, 3×3×3 k-mesh): 8 s and 17 s (spin-polarised) on 4 vCPUs (Intel Xeon 6975P-C).", "r²SCAN+rVV10 relaxation, 2 runs (14 atoms): 26 s (3×3×3 k-mesh, 7 steps) and 62 s (5×5×5 k-mesh, 2 steps) on 4 vCPUs.", "r²SCAN+rVV10 single point with band energies, 2 runs (14 atoms, 3×3×3 k-mesh): 23 s (bands at 9 k-points) and 55 s (bands at 22 k-points) on 4 vCPUs.", "r²SCAN+rVV10+SOC single point with band energies (14 atoms, 3×3×3 k-mesh, bands at 10 k-points): 55 s on 4 vCPUs (Intel Xeon 6975P-C).", "Together these used 16 vCPU-minutes."]}}